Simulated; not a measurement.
{"material": "amorphous SiO₂/largely crystalline HfO₂ with an oxide layer of 75% Ta and 25% Mo", "family": "dipole layers between amorphous silica and largely crystalline hafnia", "design": {"dopant": "Mo", "codopant": "Ta", "share": 75}, "added_cations_1e14_per_cm2": {"Mo": 1.81, "Ta": 5.44}, "method": "Learned potentials made this structure. NEP89 quenched the two films, and PET-MAD relaxed them, and then, with every mass set to 25 u, melted the middle of the stack at 5000 K, held it at 3200 K for 4.5 ps, cooled it to 1400 K in 9 ps and then to 100 K, and relaxed it. r²SCAN at 500 eV (PAW, Γ point, dipole correction) then relaxed it for up to 12 steps, towards 0.12 eV/Å. Atoms tagged 0 stayed where the potentials put them, and those tagged 2 moved as one body. The undoped stacks' and crystalline oxides' values were calculated beforehand in the DFT code, with the same PAW files. A threshold shift is the vacuum step of a blank, which is the same stack with a layer of HfO₂, less this stack's.", "check_against_measurements": "This method missed its check: for six elements, differences between mean shifts were 0.32 V off, where 0.25 was allowed and predicting no change gives 0.44. That supports a large change's direction, and not its size. The other quantities are unchecked. No measured shift was compared for Mo.", "limits": "There is no silicon channel, gate metal or fixed charge, and the layer was put at the interface by hand. The potentials have no explicit long-range electrostatics. PET-MAD's energies favour large dipoles more than r²SCAN's do, so it probably exaggerates differences between layers. The slab's free faces can set its gap. The melt's height is fixed by an assumed volume for each oxide, which the added thickness mostly repeats.", "note": "This is one small glass. Its step scatters from glass to glass by 0.6 to 1.2 V, depending on the layer, so only the mean of many is a prediction. A state's shares are as the DFT code divides it among the atoms, and another division would give other shares.", "zero_of_the_shifts": "The blank only adds HfO₂ to HfO₂, which should shift nothing, yet its vacuum step lies 0.26 ± 0.05 V from that of the stack with no layer, for an unknown cause. So the zero of these shifts is unsure by about that much, and those from the blank were mostly more negative than the measured ones.", "threshold_shift_of_all_cells_V": {"mean": -0.332, "standard_error": 0.071, "cells": 123, "mean_from_the_stack_with_no_layer": -0.061}, "r2SCAN": {"vacuum_step_hafnia_less_silica_eV": -1.896, "slab_gap_eV": 2.368, "highest_filled_state_shares": {"O": 0.95, "Si": 0.01, "Hf": 0.03, "Ta": 0.01, "Mo": 0.0}, "lowest_empty_state_shares": {"O": 0.36, "Si": 0.0, "Hf": 0.05, "Ta": 0.0, "Mo": 0.58}, "threshold_shift_V": 0.88, "largest_force_left_eV_per_angstrom": 0.117, "dopants": {"Mo": {"effective_coordination_number": 4.44, "oxygen_bond_angstrom": 1.839, "share_of_its_oxygens_on_Si": 0.1, "share_of_its_oxygens_on_Hf": 0.7}, "Ta": {"effective_coordination_number": 5.24, "oxygen_bond_angstrom": 1.957, "share_of_its_oxygens_on_Si": 0.23, "share_of_its_oxygens_on_Hf": 0.62}}, "Si_O_Si_bridges": 44, "oxygens_on_one_Si": 8, "O_O_bonds": 0}, "structure_from_the_learned_potentials": {"cell_angstrom": [10.5, 10.5, 30.0], "elements": "O Si O O O Si Si Si Si O O Si O O O O Si O O O O O O Si O Si O O O O O Si O O O O Si O O Si O O Si O Si Si O O O Si Si Si Si O Si Si O Si O O O Si Si O O O O O O O O O O Hf O O O Hf Hf Hf O O O Hf O O O O Hf Hf Hf Hf O Hf Hf O O O O O Hf Hf O O O Hf Hf Hf O O O O O O O Hf O O O O O O O Hf O O Hf Hf Hf O O Hf O O O O Hf O O O O O O Hf O O Ta O O O Ta Mo Mo O O O Ta Ta O O O Ta O O O O O O O O O Ta O", "tags": "10011101111111000001100011010111011110101011100001010001110100000111000122221112212121111111212211222121222122221112111221121212211122112211221211111111111111111111111111111", "positions_angstrom": [[3.004, 8.709, 11.639], [4.524, 10.298, 5.779], [1.972, 4.996, 6.325], [3.29, 10.484, 9.741], [4.336, 6.335, 10.014], [7.261, 3.287, 11.978], [3.104, 3.962, 6.895], [2.217, 1.011, 12.908], [6.483, 8.862, 12.35], [1.114, 8.964, 9.77], [9.821, 2.817, 15.382], [2.182, 9.738, 10.684], [5.167, 9.421, 13.085], [7.307, 4.441, 10.833], [4.598, 0.019, 7.417], [3.506, 0.895, 5.116], [0.924, 6.164, 6.79], [7.426, 4.479, 6.172], [9.435, 8.549, 8.489], [3.435, 2.01, 12.495], [6.918, 9.937, 11.226], [1.912, 10.171, 6.72], [0.801, 6.593, 8.359], [9.848, 1.529, 6.123], [5.244, 7.631, 17.702], [0.769, 5.857, 11.454], [3.828, 8.836, 5.555], [9.198, 0.106, 12.304], [4.62, 3.964, 6.228], [5.772, 3.196, 12.651], [4.109, 3.785, 10.674], [0.138, 7.759, 9.295], [3.237, 8.404, 8.073], [7.575, 1.935, 11.179], [10.299, 4.737, 12.118], [3.664, 4.668, 13.085], [3.629, 8.935, 13.138], [7.57, 10.186, 7.372], [0.988, 0.175, 16.171], [2.565, 8.672, 6.599], [8.23, 0.548, 14.683], [9.697, 3.078, 6.53], [8.844, 9.882, 13.719], [6.121, 7.491, 11.572], [5.658, 7.272, 10.022], [2.15, 1.126, 5.998], [9.974, 0.565, 7.436], [9.91, 5.659, 6.406], [6.497, 2.114, 6.759], [3.408, 5.016, 9.888], [7.138, 0.727, 6.188], [8.157, 0.452, 11.114], [8.919, 4.444, 6.878], [8.658, 4.427, 8.496], [4.135, 9.626, 8.702], [7.275, 4.898, 9.279], [5.343, 8.734, 9.362], [4.214, 3.389, 12.226], [6.092, 4.233, 8.374], [1.534, 0.416, 11.557], [2.488, 2.455, 6.894], [8.942, 10.105, 8.254], [6.124, 3.7, 6.831], [1.508, 7.546, 6.116], [8.492, 1.073, 5.344], [6.898, 6.492, 9.284], [8.85, 0.293, 9.689], [10.304, 6.911, 10.645], [3.309, 4.565, 8.36], [6.03, 0.002, 5.243], [0.724, 1.404, 5.266], [1.919, 5.242, 10.487], [3.542, 2.715, 23.066], [5.292, 3.832, 23.348], [0.045, 5.242, 22.866], [5.285, 5.202, 24.817], [8.834, 6.629, 21.132], [6.931, 0.26, 20.719], [2.89, 4.802, 17.518], [7.044, 1.248, 24.457], [7.042, 10.492, 22.875], [8.818, 4.117, 21.104], [1.79, 10.452, 24.829], [3.415, 5.461, 20.763], [7.039, 7.966, 23.058], [5.341, 9.396, 21.21], [1.859, 9.337, 21.13], [4.848, 3.347, 17.62], [8.804, 8.008, 19.7], [3.575, 0.051, 20.79], [0.034, 5.442, 20.784], [9.824, 5.925, 17.004], [3.53, 5.242, 22.866], [8.962, 2.964, 19.119], [8.795, 3.83, 23.351], [8.788, 5.205, 24.818], [1.738, 1.34, 21.074], [5.238, 4.168, 21.187], [8.797, 10.453, 24.827], [5.292, 10.453, 24.831], [5.289, 9.083, 23.358], [1.741, 8.025, 19.447], [3.539, 10.491, 22.874], [1.923, 2.927, 17.582], [0.044, 2.715, 23.068], [3.535, 6.494, 24.451], [1.792, 3.833, 23.354], [10.431, 0.245, 20.725], [0.043, 10.493, 22.87], [0.038, 7.967, 23.061], [5.296, 2.395, 24.877], [1.784, 7.646, 24.881], [5.144, 6.653, 20.548], [3.434, 3.929, 19.435], [1.281, 4.433, 14.473], [3.543, 1.246, 24.457], [6.257, 1.244, 19.038], [8.444, 1.827, 17.484], [1.812, 4.025, 21.245], [1.794, 2.395, 24.884], [5.29, 7.643, 24.879], [3.484, 1.478, 19.318], [3.633, 7.533, 13.941], [7.037, 6.496, 24.447], [1.136, 5.397, 16.971], [7.034, 5.241, 22.862], [1.363, 2.043, 15.734], [8.79, 9.083, 23.354], [0.044, 1.244, 24.458], [8.654, 1.364, 20.577], [10.393, 6.736, 19.079], [7.087, 5.312, 20.712], [7.046, 2.716, 23.064], [8.785, 7.645, 24.878], [9.65, 8.044, 16.84], [1.723, 6.634, 21.036], [1.788, 9.083, 23.354], [3.537, 7.966, 23.067], [8.702, 9.386, 21.229], [3.736, 8.925, 19.408], [1.788, 5.203, 24.828], [8.793, 2.396, 24.884], [5.227, 1.492, 21.217], [0.038, 6.497, 24.451], [9.327, 5.608, 15.008], [0.207, 1.568, 19.136], [5.086, 2.768, 15.895], [3.668, 5.214, 15.745], [8.798, 4.567, 17.872], [1.11, 1.771, 13.759], [5.219, 2.671, 19.628], [0.621, 8.784, 16.042], [5.494, 8.043, 19.295], [1.369, 7.438, 15.208], [10.116, 9.253, 14.437], [1.538, 6.491, 12.717], [1.772, 2.625, 19.631], [7.975, 2.068, 15.746], [7.201, 6.74, 19.23], [7.701, 8.751, 13.417], [7.007, 9.19, 19.251], [9.942, 4.254, 13.949], [6.068, 1.257, 16.066], [8.312, 3.42, 13.204], [6.794, 3.564, 15.425], [1.692, 8.579, 17.496], [2.952, 6.335, 18.874], [2.799, 10.205, 13.743], [6.926, 3.679, 19.468], [0.287, 3.985, 19.396], [3.354, 2.294, 15.332], [2.682, 5.868, 14.156], [10.469, 9.239, 19.416]]}, "structure_after_r2SCAN": {"cell_angstrom": [10.5, 10.5, 30.0], "elements": "O Si O O O Si Si Si Si O O Si O O O O Si O O O O O O Si O Si O O O O O Si O O O O Si O O Si O O Si O Si Si O O O Si Si Si Si O Si Si O Si O O O Si Si O O O O O O O O O O Hf O O O Hf Hf Hf O O O Hf O O O O Hf Hf Hf Hf O Hf Hf O O O O O Hf Hf O O O Hf Hf Hf O O O O O O O Hf O O O O O O O Hf O O Hf Hf Hf O O Hf O O O O Hf O O O O O O Hf O O Ta O O O Ta Mo Mo O O O Ta Ta O O O Ta O O O O O O O O O Ta O", "tags": "10011101111111000001100011010111011110101011100001010001110100000111000122221112212121111111212211222121222122221112111221121212211122112211221211111111111111111111111111111", "positions_angstrom": [[2.921, 8.737, 11.682], [4.524, 10.298, 5.779], [1.972, 4.996, 6.325], [3.287, 10.476, 9.752], [4.321, 6.353, 10.03], [7.183, 3.358, 11.961], [3.104, 3.962, 6.895], [2.099, 1.058, 12.956], [6.384, 8.976, 12.346], [1.106, 8.985, 9.767], [9.591, 2.982, 15.389], [2.151, 9.776, 10.695], [5.054, 9.479, 13.095], [7.259, 4.536, 10.846], [4.598, 0.019, 7.417], [3.506, 0.895, 5.116], [0.924, 6.164, 6.79], [7.426, 4.479, 6.172], [9.435, 8.549, 8.489], [3.326, 2.07, 12.59], [6.787, 10.103, 11.258], [1.912, 10.171, 6.72], [0.801, 6.593, 8.359], [9.848, 1.529, 6.123], [4.636, 7.93, 17.88], [0.706, 5.874, 11.449], [3.828, 8.836, 5.555], [9.074, 0.263, 12.334], [4.62, 3.964, 6.228], [5.693, 3.2, 12.599], [3.989, 3.836, 10.741], [0.141, 7.773, 9.286], [3.237, 8.404, 8.073], [7.586, 2.066, 11.106], [10.214, 4.792, 12.147], [3.619, 4.679, 13.237], [3.526, 8.991, 13.179], [7.57, 10.186, 7.372], [0.832, 0.322, 16.211], [2.565, 8.672, 6.599], [7.95, 0.775, 14.664], [9.697, 3.078, 6.53], [8.646, 10.106, 13.756], [6.109, 7.585, 11.563], [5.65, 7.293, 10.022], [2.15, 1.126, 5.998], [9.974, 0.565, 7.436], [9.91, 5.659, 6.406], [6.497, 2.114, 6.759], [3.36, 5.054, 9.884], [7.138, 0.727, 6.188], [8.08, 0.548, 11.094], [8.919, 4.444, 6.878], [8.658, 4.427, 8.496], [4.135, 9.626, 8.702], [7.268, 4.923, 9.268], [5.348, 8.747, 9.35], [4.121, 3.427, 12.282], [6.092, 4.233, 8.374], [1.498, 0.463, 11.561], [2.488, 2.455, 6.894], [8.942, 10.105, 8.254], [6.124, 3.7, 6.831], [1.508, 7.546, 6.116], [8.492, 1.073, 5.344], [6.883, 6.517, 9.268], [8.8, 0.268, 9.701], [10.274, 6.945, 10.642], [3.309, 4.565, 8.36], [6.03, 0.002, 5.243], [0.724, 1.404, 5.266], [1.865, 5.289, 10.478], [2.959, 2.987, 23.17], [4.709, 4.104, 23.451], [-0.537, 5.514, 22.969], [4.703, 5.474, 24.92], [8.283, 6.889, 21.25], [6.394, 0.523, 20.817], [2.439, 5.022, 17.616], [6.462, 1.521, 24.561], [6.46, 10.764, 22.979], [8.262, 4.385, 21.214], [1.208, 10.724, 24.933], [2.844, 5.699, 20.858], [6.457, 8.238, 23.162], [4.784, 9.65, 21.302], [1.248, 9.604, 21.242], [4.416, 3.564, 17.746], [8.224, 8.243, 19.823], [2.985, 0.317, 20.896], [-0.536, 5.673, 20.869], [9.391, 6.15, 17.027], [2.948, 5.514, 22.97], [8.393, 3.224, 19.116], [8.213, 4.102, 23.454], [8.206, 5.477, 24.921], [1.178, 1.595, 21.154], [4.674, 4.413, 21.282], [8.215, 10.725, 24.931], [4.71, 10.725, 24.934], [4.707, 9.355, 23.461], [1.154, 8.259, 19.558], [2.956, 10.763, 22.977], [1.466, 3.153, 17.654], [-0.538, 2.987, 23.172], [2.953, 6.766, 24.555], [1.21, 4.105, 23.458], [9.87, 0.496, 20.803], [-0.539, 10.765, 22.973], [-0.544, 8.239, 23.165], [4.713, 2.667, 24.981], [1.202, 7.918, 24.984], [4.571, 6.918, 20.712], [2.899, 4.163, 19.529], [1.118, 4.566, 14.558], [2.961, 1.518, 24.561], [5.767, 1.51, 19.137], [8.014, 2.176, 17.41], [1.241, 4.268, 21.326], [1.212, 2.667, 24.988], [4.708, 7.915, 24.983], [2.949, 1.722, 19.429], [3.548, 7.584, 13.994], [6.455, 6.768, 24.55], [0.708, 5.634, 17.038], [6.452, 5.513, 22.965], [1.083, 2.189, 15.758], [8.208, 9.355, 23.457], [-0.538, 1.516, 24.561], [8.109, 1.628, 20.64], [9.821, 6.975, 19.157], [6.527, 5.564, 20.825], [6.464, 2.988, 23.167], [8.203, 7.917, 24.982], [9.373, 8.198, 16.706], [1.144, 6.873, 21.14], [1.206, 9.355, 23.458], [2.955, 8.238, 23.171], [8.135, 9.654, 21.332], [3.144, 9.175, 19.583], [1.206, 5.475, 24.932], [8.211, 2.668, 24.988], [4.68, 1.74, 21.32], [-0.544, 6.769, 24.555], [9.114, 5.76, 15.004], [-0.337, 1.797, 19.196], [4.714, 3.199, 15.963], [3.437, 5.273, 15.885], [8.268, 4.863, 17.934], [0.969, 1.823, 13.784], [4.686, 2.912, 19.736], [0.416, 8.941, 16.028], [4.908, 8.317, 19.479], [1.272, 7.648, 15.218], [9.934, 9.498, 14.474], [1.497, 6.498, 12.718], [1.208, 2.867, 19.691], [7.583, 2.363, 15.646], [6.607, 6.999, 19.378], [7.579, 8.908, 13.442], [6.439, 9.438, 19.367], [9.783, 4.399, 13.995], [5.724, 1.654, 15.999], [8.14, 3.506, 13.276], [6.461, 3.93, 15.429], [1.268, 8.738, 17.618], [2.419, 6.552, 18.994], [2.679, 10.249, 13.786], [6.394, 3.942, 19.587], [-0.277, 4.221, 19.463], [3.07, 2.498, 15.432], [2.572, 5.943, 14.196], [9.889, 9.479, 19.498]]}, "run_times": ["melt and quench of 2 cells with the learned potential PET-MAD, 64 runs (173 atoms): 2,261 to 5,002 s each on 4 vCPUs (AMD EPYC, Intel Xeon).", "r²SCAN relaxation, 128 runs (173 atoms): 143 to 1,154 s each on 16 vCPUs (AMD EPYC, Intel Xeon).", "HSE06 single point, 4 runs (173 atoms): 465 to 1,065 s each on 16 vCPUs (AMD EPYC, Intel Xeon)."]}